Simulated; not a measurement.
{"formula": "AgGaS2", "space_group": "I-42d", "property": "band gap's change with temperature", "method": {"name": "the non-adiabatic theory of Allen, Heine and Cardona, with r²SCAN's electrons and harmonic phonons from displaced atoms in a supercell, and a learned potential's thermal expansion", "program": "VASP 6.6.1, with our DFT code for the Born charges, the electronic permittivity and the expansion's effect on the gap; UPET 0.3.1 for the learned potentials; phonopy 4.13.0 to test the phonons; and our own scripts for the force constants, the longest polar waves, Fröhlich's estimate and the expansion", "known_error": "In our tests on tetrahedral group IV, III–V and II–VI semiconductors, 12 slopes near 300 K were typically 12% off measurement, mostly too gentle, and 15 zero-point shifts 40% off (most against the values in Miglio et al., arXiv:2011.12765), mostly too large in size, but other crystals may err far more: in LiH the method missed nearly all of the gap's measured fall from 0 to 300 K."}, "notes": ["Each shift, and each change of the cell, is from the static crystal, whose atoms are at rest. A band edge's shift is positive upward in energy. The edges' wave vectors are the ground state's, and a real or warm crystal may order its valleys otherwise. Excitons, spin–orbit coupling and the phonons' anharmonicity are left out.", "The thermal expansion is by the quasi-harmonic approximation to first order, in the learned potential PET-OMAD, on a structure that the potential relaxed and DFT didn't. Its strains are put on the cell that is given, and DFT gives their effect on the gap.", "Such potentials' expansions are typically 10 to 20% off measurement, and sometimes far more, and they often err on which axis expands more.", "The phonons were calculated in one supercell, of 64 atoms and with one wave vector for its electrons, and interpolated to a mesh of 16×16×16, with a correction for longer polar waves.", "The interpolation has the atoms' dipoles but not their quadrupoles, which overstates the piezoelectric coupling to sound, and can steepen the gap's fall by a few hundredths of a meV/K.", "The real gap of some compounds of Ag widens with warming. If this is such a crystal, even the slope's sign may be wrong. After our tests, and with our DFT code, this method gave PbTe +0.03 meV/K in all and −0.08 at a fixed lattice, against a measured +0.3 to +0.5 (quoted in arXiv:1809.02643).", "Fröhlich's binding, αħω, is what the field of the polar phonons alone would give a carrier at its band edge, and is only for comparison. Its mass is the square of the mean of √m over directions and over the edge's bands, a polar phonon's energy from the edge.", "The gap at 300 K is the ground state's gap plus the shift, so it has that gap's error.", "The remaining notes are on the crystal's structure and ground state.", "r²SCAN puts Cu's and Ag's filled d levels too high, so such a compound's gap is typically 0.6 to 1.1 eV too narrow, and can close."], "structure": {"cell": {"a": 5.756, "c": 10.392}, "sites": [["Ag", "4a", 0, 0, 0], ["Ga", "4b", 0, 0, 0.5], ["S", "8d", 0.2893, 0.25, 0.125]], "relaxed_in": "r²SCAN", "starting_structure": "a calculated one from the Materials Project"}, "values": {"slope_at_300_K_meV_per_K": -0.24, "zero_point_shift_meV": -99, "shift_at_300_K_meV": -130, "change_from_0_to_300_K_meV": -31, "band_gap_at_300_K_in_r²SCAN_eV": 1.44, "by_vibrations_at_a_fixed_lattice": {"slope_at_300_K_meV_per_K": -0.17, "zero_point_shift_meV": -81, "shift_at_300_K_meV": -98}, "by_thermal_expansion": {"slope_at_300_K_meV_per_K": -0.08, "zero_point_shift_meV": -18, "shift_at_300_K_meV": -31}, "valence_edge_at_a_fixed_lattice": {"at": "Γ", "slope_at_300_K_meV_per_K": 0.02, "zero_point_shift_meV": 42, "shift_at_300_K_meV": 32}, "conduction_edge_at_a_fixed_lattice": {"at": "Γ", "slope_at_300_K_meV_per_K": -0.15, "zero_point_shift_meV": -39, "shift_at_300_K_meV": -67}, "frohlich_coupling": {"hole": 0.86, "electron": 0.41}, "frohlich_binding_meV": {"hole": 33, "electron": 15}, "frohlich_mass_m_e": {"hole": 0.83, "electron": 0.18}, "mean_electronic_permittivity": 6.2, "mean_static_permittivity": 9.1, "mean_polar_phonon_meV": 38, "mean_phonon_meV": 24, "rms_displacement_along_one_axis_pm": {"S": {"0 K": 5.2, "300 K": 11.3}, "Ga": {"0 K": 4.4, "300 K": 10.4}, "Ag": {"0 K": 5.5, "300 K": 17.1}}, "volume_change_in_a_learned_potential_percent": {"0 K": 0.58, "300 K": 1.06}, "axes_change_at_300_K_in_a_learned_potential_percent": {"a": 0.57, "c": -0.08}}, "measured": ["The measured band gap is 2.7 eV, at 77 K, by photoluminescence excitation, on a crystal, taken here to be of the form with space group I-42d (Tsuboi et al., Japanese Journal of Applied Physics, 1999).", "A measured gap includes the effects of vibrations and of spin–orbit coupling, which usually narrow it, and an optical one is lower again by the exciton's binding. Where the gap is indirect, a value that isn't said to be direct or indirect may be the lowest direct gap.", "Measured: band gap 2.62 eV (298 K).", "Measured: band gap 2.56 eV.", "Measured: band gap 2.73 eV.", "Measured: electronic permittivity 5.7 (chalcopyrite).", "Measured: electronic permittivity 5.7 (optical reflectivity).", "Measured: static permittivity 8.37 (chalcopyrite)."], "ground_state": {"method": "r²SCAN", "program": "our DFT code", "energy_above_hull_meV_per_atom": 0, "band_gap_eV": 1.57, "magnetic_order": "none"}, "notes_on_the_results": {"notes": ["A second learned potential, PET-MAD, gives its own expansion, likewise of a structure that it relaxed, which moves the gap by −14 meV at 0 K and −20 meV at 300 K, with a slope of −0.046 meV/K.", "Halving that mesh moves the shifts at 0 and 300 K by 11 and 0 meV, and the slope by 0.04 meV/K.", "In VASP's runs for the vibrations, the gap between the wave vectors of the ground state's edges is 1.53 eV before any shift.", "The remaining notes are on the crystal's structure and ground state.", "The crystal's relaxation began in space group Cc with 8 atoms in the primitive cell, and ended within 0.03 Å of the higher symmetry of space group I-42d."]}, "run_times": {"this_property": ["Our DFT code, r²SCAN single point, 8 runs (8 atoms): from 13 s (100 k-points) to 41 s (245 k-points) on 4 vCPUs (AMD EPYC), summing to 4.2 min.", "Our DFT code, r²SCAN DFPT permittivity and Born charges with their ground state (8 atoms, 100 k-points, 8×8×8 k-mesh for the field's response in a reduced basis): 4.0 min on 16 vCPUs (AMD EPYC).", "The learned potential PET-OMAD, relaxation, and quasi-harmonic phonons in supercells (8-atom unit cell): 2.2 min on 4 vCPUs (AMD EPYC).", "Our DFT code, r²SCAN single point with band energies, 7 runs (8 atoms, 60 k-points, bands at 73 k-points): 24 to 40 s each on 4 vCPUs (AMD EPYC), summing to 3.6 min.", "The learned potential PET-MAD, relaxation, and quasi-harmonic phonons in supercells (8-atom unit cell): 2.9 min on 4 vCPUs (AMD EPYC)."]}}